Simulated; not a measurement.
{"formula": "TaCl5", "space_group": "C2/m", "property": "relaxed structure and ground state", "method": {"name": "r²SCAN-L", "program": "VASP 6.6.1", "in_general": "The crystal is relaxed with density functional theory in VASP, a plane-wave PAW code, using r²SCAN-L, a meta-GGA functional that takes the density's Laplacian in place of the orbitals' kinetic energy, with spin. DFT starts from a learned potential's guess (PET-MAD or PET-OMat) where that lies near the starting structure, and from the starting structure too where the guess goes far. A few collinear magnetic orders are tried wherever a moment survives, and the relaxation keeps the starting symmetry unless such an order lowers it. All this is at 0 K, for perfectly ordered crystals, without zero-point energy, spin–orbit coupling, a Hubbard U or long-range dispersion forces. VASP gives the energies, forces and stresses, and our own optimiser moves the atoms and the cell, with the stress corrected for the finite cutoff. With moments it converges badly in VASP at these settings. In our tests on 16 small magnets a tenth of its runs failed, and only four crystals had a result after four or more hours on 16 CPUs. Four elements that it doesn't take here converged in it to energies that seem too low by over 0.1 eV per atom, and a compound could do the same.", "caveats": ["In our tests this functional took one or more elements, which it isn't run on, to energies that seem too low by over 0.1 eV per atom. A compound could do the same."]}, "values": {"volume_Å3_per_atom": 27.92, "density_g_per_cm3": 3.55, "formation_energy_eV_per_atom": -1.554, "band_gap_eV": 2.89, "least_direct_gap_eV": 2.89, "magnetic_order": "none"}, "structure": {"cell": {"a": 18.716, "b": 17.999, "c": 5.968, "beta": 90.59}, "sites": [["Ta", "4g", 0, 0.1098, 0], ["Ta", "8j", 0.1668, 0.3902, 0.4795], ["Cl", "4i", 0.0507, 0, 0.2214], ["Cl", "4i", 0.2826, 0, 0.7385], ["Cl", "4i", 0.384, 0, 0.303], ["Cl", "8j", 0.0548, 0.1898, 0.2393], ["Cl", "8j", 0.067, 0.4024, 0.25], ["Cl", "8j", 0.0998, 0.0974, 0.7772], ["Cl", "8j", 0.112, 0.3103, 0.7162], ["Cl", "8j", 0.2216, 0.3102, 0.2431], ["Cl", "8j", 0.2334, 0.0975, 0.2914]], "relaxed_in": "r²SCAN-L", "starting_structure": "a measured one from the Crystallography Open Database", "before_relaxation": {"space_group": "C2/m", "cell": {"a": 18.278, "b": 17.766, "c": 5.85, "beta": 90.62}, "sites": [["Ta", "4g", 0, 0.1106, 0], ["Ta", "8j", 0.1667, 0.3893, 0.4772], ["Cl", "4i", 0.052, 0, 0.225], ["Cl", "4i", 0.2806, 0, 0.7446], ["Cl", "4i", 0.3858, 0, 0.3014], ["Cl", "8j", 0.056, 0.1915, 0.2408], ["Cl", "8j", 0.0651, 0.4019, 0.244], ["Cl", "8j", 0.1021, 0.0974, 0.7735], ["Cl", "8j", 0.1109, 0.3089, 0.7155], ["Cl", "8j", 0.2226, 0.3087, 0.2389], ["Cl", "8j", 0.2316, 0.0976, 0.2893]]}}, "measured": ["Measured at 193 K: a = 18.278 Å, b = 17.766 Å, c = 5.850 Å and β = 90.62° (Rabe and Müller, Zeitschrift für Kristallographie - New Crystal Structures 215, 1, 2000; COD 8101222). The relaxed volume is 5.8% larger. In the measured cell, the relaxed fractional coordinates put every atom within 0.06 Å of its measured place."], "notes_on_the_results": {"notes": ["Relaxed TaCl₅: space group C2/m, 36 atoms in the primitive cell, 27.92 Å³ per atom, 3.55 g/cm³", "Neighbours: Ta1 and Ta2 have 6 Cl at 2.27 to 2.55 Å [TaCl₆ octahedron, uneven bonds, angles 79 to 101°]. Cl1, Cl2 and Cl3 have 2 Ta at 2.55 Å (101° apart). Cl4, Cl5, Cl6, Cl7, Cl8 and Cl9 have 1 Ta at 2.27 to 2.31 Å. The shortest Ta–Ta distance is 3.95 Å.", "The strongest bonds, judged by their lengths, form separate Ta₂Cl₁₀ groups, and the shortest contact between those is Cl–Cl at 3.70 Å.", "Formation energy: −1.554 eV per atom, from bcc Ta (space group Im-3m) and Cl₂ molecules.", "Magnetism: no moments survive from a start with parallel spins.", "Band gap (r²SCAN-L): 2.89 eV, direct, at Γ. The conduction bands are as low at the zone-boundary point k = (1, 0, 0), to within 0.01 eV. Here k is in the reciprocal axes of the conventional cell."]}, "run_times": {"this_calculation": ["The learned potential PET-MAD, first guess at the structure, which DFT may not use (36 atoms): 17 s on 4 vCPUs (AMD EPYC).", "VASP, r²SCAN-L single point (36 atoms, 4 k-points, spin-polarised, light settings): 23 min on 16 vCPUs (Intel Xeon).", "The learned potential PET-OMat, finite-difference Hessian to precondition DFT's relaxation, 2 runs (36 atoms): 14 s each on 4 vCPUs (AMD EPYC).", "VASP, r²SCAN-L relaxation (36 atoms, 4 k-points, 3 steps): 15 min on 16 vCPUs (AMD EPYC).", "VASP, r²SCAN-L relaxation (36 atoms, 24 k-points, 3 steps): 30 min on 32 vCPUs (AMD EPYC).", "VASP, r²SCAN-L single point with band energies (36 atoms, 12 k-points, bands at 62 k-points): 43 min on 16 vCPUs (AMD EPYC).", "Together these used 38 vCPU-hours."]}}